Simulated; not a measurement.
{"formula": "Na2Eu(CO3)F3", "space_group": "Pbca", "property": "magnetic ground state among collinear orders", "method": {"name": "r²SCAN", "program": "dft", "known_error": "On compounds whose moments are Eu's in our tests, it told rightly whether a magnet has a net moment or is an antiferromagnet in 40 of 65, gave a net moment to 25 of the 51 antiferromagnets, and gave moments to all 6 that have no magnetic order. Its competing phases and elements may have used any of our builds. Put on one zero, their energies agreed within 0.13 meV per atom in nine of ten, but about one magnetic run in fifty ended in another state."}, "notes": ["The moments are spins alone, and a site's is that within a sphere whose radius is about 0.4 of its atom's shortest bond.", "A label such as O2 counts that element's sites, in the structure's order.", "r²SCAN puts Eu's filled 4f levels too high, which narrows the gap of a compound of divalent Eu or closes it, and its volume can be 5% too small. It also binds trivalent Eu too weakly, by about 0.6 eV for each Eu atom beyond its usual error, in our test against measurement.", "Beside the open 4f shell of trivalent Ce, Eu or Yb, the gap in r²SCAN usually opens at the 4f levels, and was 4 to 8 times too narrow in our tests on five oxides."], "caution": "Some of these results are doubtful; see the notes after them.", "structure": {"cell": {"a": 6.59, "b": 10.745, "c": 14.116}, "sites": [["Na", "8c", 0.0562, 0.0091, 0.1047], ["Na", "8c", 0.2475, 0.7187, 0.7556], ["Eu", "8c", -0.0036, 0.1851, 0.4837], ["C", "8c", -0.0013, 0.0175, 0.3218], ["O", "8c", 0.0104, 0.5612, 0.7557], ["O", "8c", 0.0431, 0.1332, 0.3115], ["O", "8c", 0.0646, 0.0145, 0.5939], ["F", "8c", 0.1553, 0.6214, 0.4812], ["F", "8c", 0.1891, 0.2164, 0.1036], ["F", "8c", 0.2028, 0.1609, 0.9172]], "relaxed_in": "r²SCAN", "starting_structure": "a measured one from the Crystallography Open Database"}, "values": {"magnetic_order": "ferromagnetic", "kind_of_order_is_decided_in_this_method": false, "net_moment_μB_per_formula_unit": 6.0, "magnetisation_T": 0.56, "site_moments_μB": {"Eu": 5.97, "O2": -0.03}, "list_of_orders": [{"order": "parallel spins", "energy_meV_per_magnetic_atom": 0}, {"order": "spins opposed in none of the Eu–Eu pairs at 3.61 Å, none at 6.59 Å and half at 7.19 Å", "energy_meV_per_magnetic_atom": 0.0}, {"order": "spins opposed in none of the Eu–Eu pairs at 3.61 Å, none at 6.59 Å and all at 7.19 Å", "energy_meV_per_magnetic_atom": 0.1}, {"order": "spins opposed in half of the Eu–Eu pairs at 3.61 Å, none at 6.59 Å and half at 7.19 Å", "energy_meV_per_magnetic_atom": 0.1}, {"order": "spins opposed in all of the Eu–Eu pairs at 3.61 Å, none at 6.59 Å and all at 7.19 Å", "energy_meV_per_magnetic_atom": 0.2}]}, "ground_state": {"method": "r²SCAN", "program": "dft", "energy_above_hull_meV_per_atom": 0}, "notes_on_the_results": {"notes": ["By their coarse meshes of k-points, the list's energies can be several meV off.", "The lowest orders that were compared lie within 1 meV per magnetic atom of each other, so in this method the crystal would order only below about 10 K, if at all, unless other pairs of spins couple more strongly.", "Its Eu has a moment of about 6 μB, which marks it as trivalent, or nearly so. The real trivalent ion has no moment in its ground state, since its orbital moment, which is left out here, cancels its spin. r²SCAN also puts its one empty majority-spin 4f level at or just above the Fermi level, which closes any real gap or makes it far too narrow.", "The magnetic order is undecided, since the lowest states are too close to rank with confidence. One of them has opposed spins and no net moment, and the values are for another.", "This is the lowest state found from 30 collinear starts. The list's distances and energies, per Eu, are from rougher runs with fewer k-points, on the structure relaxed from parallel spins. The list leaves out further states, from +0.1 up."]}}